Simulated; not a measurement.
{"formula": "ZnMnTeO6", "space_group": "P-31c", "property": "band gap", "method": {"name": "HSE06, without phonons or spin–orbit coupling, but for the values that name the coupling", "program": "dft", "known_error": "In our tests on 44 magnetic insulators of 3d metals, HSE06 missed the measured gap, mostly an edge of absorption, by 0.7 eV on average, and was usually too wide."}, "notes": ["Whether the gap is direct is judged in the zone of the magnetic cell, which is twice as large as the crystal's primitive cell and folds its bands.", "Excitations within a partly filled d shell can absorb light far below this gap.", "That is with the moments along c, and is only an estimate, since a magnet's band edges may be other states in the two methods.", "The remaining notes are on the crystal's structure and ground state.", "r²SCAN+U can choose the wrong magnetic order, or give one to a crystal that really has none."], "values": {"band_gap_eV": 3.81, "gap_type": "indirect, but nearly direct", "least_direct_gap_eV": 3.84, "band_gap_with_spin_orbit_eV": 3.81, "sizes_of_the_largest_moments_within_atomic_spheres_μB": {"Mn": 2.61}}, "structure": {"cell": {"a": 4.981, "c": 8.979}, "sites": [["Zn", "2b", 0, 0, 0], ["Mn", "2c", "1/3", "2/3", 0.25], ["Te", "2d", "2/3", "1/3", 0.25], ["O", "12i", 0.0042, 0.3584, 0.1342]], "relaxed_in": "r²SCAN+U (U = 1.7 eV on Mn)", "starting_structure": "a calculated one from the Alexandria database"}, "ground_state": {"method": "r²SCAN+U", "program": "dft", "energy_above_hull_meV_per_atom": 0, "band_gap_eV": 2.53, "band_gap_with_spin_orbit_eV": 2.53, "magnetic_order": "antiferromagnetic"}, "notes_on_the_results": {"notes": ["Spin–orbit coupling doesn't change the gap in r²SCAN+U on this structure, and so is taken not to change HSE06's."]}, "run_times": {"this_property": ["HSE06 single point with band energies (36 atoms, 20 k-points, bands at 6 k-points, spin-polarised): 82 s on 16 vCPUs (AMD EPYC)."]}}